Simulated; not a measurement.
{"step": "Ti(CH3CH(CH3)O)3(NH)* → Ti(CH3CH(CH3)OH)(CH3CH(CH3)O)2N*", "face": "TiN(100)", "about": "Part of a network of reactions for the thermal atomic layer deposition of TiN on itself. The slab was cut from the crystal at rev-vdW-DF2's lattice (a = 4.230 Å), and is 6.4 Å thick, with its lowest 50% of atoms held and N and Ti outermost. In rev-vdW-DF2 it had the lowest surface energy of 6 endings with the film's own formula, of 6 low-index faces that aren't polar, each in its smallest cell. In rev-vdW-DF2's tests of this slab with Cl, CO and an adatom, a finer k-mesh than the energies' moved an energy of adsorption by up to 0.03 eV (1.4%), a wider cell (where the site was the same) by 0.010 eV (0.5%), and more held layers by 0.12 eV (6.2%), where the percentages are of those energies' mean size. Its low work function can bring the program's warning of density in the vacuum, but 7.5 Å more vacuum moved the energies of NH₃, NH₂ and Br by under 0.001 eV (0.1% of their binding). Vibrations are taken on a rigid slab, so by the reduced mass the stretch of a bond to one of its N, other than H's, can be a quarter or more too low.", "method": "Plane-wave PAW DFT in our DFT code. rev-vdW-DF2 made the structures and vibrations, from starts that learned potentials proposed, and r²SCAN+rVV10, optB88-vdW and RPBE are single points on those structures. optB88-vdW is close kin to rev-vdW-DF2, so their agreement shows little, and RPBE has no dispersion, so it binds large fragments too weakly. A star marks what is adsorbed. Each fragment is alone in its cell on a clean face, where a film that grows is crowded and rough. Energies are electronic, with no zero-point energy unless they say so. The slab is Ti60N60, with its lowest 60 atoms held, in a cell of 1.34 nm² by 25 Å, with a dipole correction. Its k-mesh is 2×2 shifted for structures and 2×2 shifted for energies, which are extrapolated from a Gaussian smearing of 0.2 eV. Each energy had a search for lower electronic states. rev-vdW-DF2's also tested for a magnet, and the other methods have spin only where it found one. Wavenumbers are with the slab held still, so by the reduced mass the stretch of a bond to one of its atoms is too low, by up to about half where that atom is much the lighter. Reactants and products are each at their lowest found, and apart, from runs that aren't among those timed here. Atoms count as bonded within 1.22 times the sum of their covalent radii plus 0.1 Å, and hollows of different stacking aren't told apart.", "search": "The learned potential PET-MAD began 18 scans and 40 guesses with the bonds half made, and refined the lowest, which it also tried at 24 other places. Another learned potential climbed from 32 copies of the lowest tops. DFT tried 2 of the lowest paths, and a lower one may exist. Moves between sites and conformers are taken to be faster than the step. One calculator jumped between all these structures, which is the likely cause of any warning on its trajectory's energy.", "known_errors": ["Against 15 barriers of small molecules on Ru, Rh, Ir and NiAl, derived from measurements (three are those of functionals that match molecular beams, one of them RPBE), the mean absolute error was 0.41 eV (46% of the mean size) in rev-vdW-DF2, 0.50 (55%) in r²SCAN+rVV10, 0.35 (39%) in optB88-vdW and 0.16 (18%) in RPBE. On average rev-vdW-DF2 put the 7 from the gas 0.56 eV (77%) too low, the 5 splittings on the surface 0.29 eV (31%) too low and the 3 recombinations 0.28 eV (22%) too high. In rev-vdW-DF2, 29 differences between them of over 0.2 eV (0.87 on average) were 58% off, and 86% had the right sign. So rev-vdW-DF2 missed our pass mark (0.2 eV and 25%, with differences under 50% off and 85% right in sign). RPBE met it. Trends between faces are barely tested. No measured case had a halogen, a precursor or a large ligand, or was on Mo or a silicide.", "In all 26 whole reactions that were checked against tabulated enthalpies (of metal halides, carbonyls and RuO₄), all four methods put the way from the gaseous precursor to the film too far uphill, by a mean 1.6 to 1.9 eV a molecule (47% to 57% of the mean size). Their spread doesn't show this error, and how it's shared among the steps is unknown.", "A random 162 steps were searched again on PET-MAD alone, about three times as hard and from another seed. In rev-vdW-DF2 its top was over 0.1 eV lower (about 14% of a typical barrier) in 24, and that much higher in 11. Only 10 of the lower ones were converged saddles that lead to the products, and those were at most 0.5 eV lower.", "As a test of the program alone, VASP made r²SCAN+rVV10 single points on the same structures for 1099 steps of smaller fragments without spin. Its barriers differed from our DFT code's by a mean 0.004 eV (0.6% of their mean size), and by at most 0.03."], "outcome": "On the lowest proposed path DFT found no saddle, and its products relaxed straight back to the reactants. The path may rise further, so the barrier is a lower bound for it. The top is no stationary point: DFT relaxed it with its reacting coordinates held where PET-MAD's path was highest, and with springs on any other bond within the adsorbate that was about to part.", "top_above_the_reactants_eV": {"rev-vdW-DF2": 1.6, "r²SCAN+rVV10": 1.71, "optB88-vdW": 1.67, "RPBE": 1.41, "range": "0.30 eV, 19% of their mean size (0.11 eV without RPBE)"}, "reaction_energy_eV": {"rev-vdW-DF2": 1.47, "r²SCAN+rVV10": 1.61, "optB88-vdW": 1.53, "RPBE": 1.2, "range": "0.41 eV, 28% of their mean size (0.14 eV without RPBE)", "signs": "agree"}, "rates": {"about": "By transition-state theory, at kT/h over the highest in free energy of the top and the two sides, with no tunnelling, diffusion or count of equivalent paths. Where two fragments meet, a constant is per site, and is to be multiplied by both coverages. The adsorbate's atoms vibrate harmonically on a rigid slab, with imaginary modes and those under 50 cm⁻¹ raised to that, which understates the entropy of what is loosely bound.", "°C": [200, 300, 400], "forward": {"rev-vdW-DF2_zero_point_change_to_the_top_eV": 0.0, "rev-vdW-DF2_prefactor_over_the_top_at_300_°C_per_s": "1.5e+12", "log10_rate_constant_per_s": {"rev-vdW-DF2": [-4.8, -1.9, 0.2], "r²SCAN+rVV10": [-6.0, -2.9, -0.7], "optB88-vdW": [-5.5, -2.4, -0.3], "RPBE": [-2.8, -0.2, 1.6], "range": [3.2, 2.7, 2.3], "range_without_RPBE": [1.2, 1.0, 0.9]}}, "backward": {"rev-vdW-DF2_zero_point_change_to_the_top_eV": -0.07, "rev-vdW-DF2_prefactor_over_the_top_at_300_°C_per_s": "8.1e+11", "log10_rate_constant_per_s": {"rev-vdW-DF2": [11.3, 11.4, 11.5], "r²SCAN+rVV10": [11.6, 11.6, 11.7], "optB88-vdW": [11.2, 11.4, 11.4], "RPBE": [10.5, 10.7, 10.9], "range": [1.1, 0.9, 0.8], "range_without_RPBE": [0.4, 0.2, 0.3]}}}, "in_rev-vdW-DF2": {"apart": {"Ti(CH3CH(CH3)O)3(NH)*": "Ti to 1 N and 4 Ti; O to 1 Ti (×3); N to 1 Ti", "Ti(CH3CH(CH3)OH)(CH3CH(CH3)O)2N*": "Ti to 1 N and 4 Ti; O to 1 Ti (×3); N to 1 Ti"}, "along_the_path": {"before": {"eV_against_the_top_on_the_structures_mesh": -1.51, "parting_N35–H36_Å": 1.02, "forming_O34–H36_Å": 3.46, "bonded": "Ti to 1 N and 4 Ti; O to 1 Ti (×3); N to 1 Ti"}, "top": {"eV_against_the_top_on_the_structures_mesh": 0.0, "parting_N35–H36_Å": 1.57, "forming_O34–H36_Å": 1.06, "bonded": "Ti to 1 N and 4 Ti; O to 1 Ti (×3); N to 1 Ti"}}, "at_the_top": {"bonds_to_the_slab_Å": {"Ti1–N(s)": [1.95], "Ti1–Ti(s)": [2.79, 2.8, 2.98, 3.2], "O12–Ti(s)": [2.15], "O23–Ti(s)": [2.14], "O34–Ti(s)": [2.23], "N35–Ti(s)": [1.88]}, "own_bonds_Å": {"C2–C6": 1.52, "C6–C8": 1.53, "Ti1–O12": 1.94, "C6–O12": 1.43, "C13–C17": 1.52, "C17–C19": 1.52, "Ti1–O23": 2.05, "C17–O23": 1.42, "C24–C28": 1.52, "C28–C30": 1.52, "Ti1–O34": 2.39, "C28–O34": 1.45, "Ti1–N35": 1.84}, "bader_charge_e": -0.92, "bader_charges_e": {"Ti1": 1.86, "C2": 0.0, "C6": 0.53, "C8": 0.02, "O12": -1.15, "C13": 0.01, "C17": 0.55, "C19": 0.03, "O23": -1.19, "C24": 0.02, "C28": 0.47, "C30": 0.02, "O34": -1.17, "N35": -1.32}, "work_function_eV": {"clean": 3.18, "with_it": 2.8}, "d_band_centre_of_the_bonded_atoms_when_clean_eV": 0.79, "largest_move_of_a_slab_atom_Å": 0.42, "wavenumbers_cm-1": "44 55 60 66 72 79 91 100 106 127 139 156 169 176 186 200 211 214 226 233 241 266 276 279 292 299 331 348 372 395 404 462 468 488 503 508 532 535 677 801 820 824 879 883 892 898 904 906 909 931 939 943 1095 1096 1101 1103 1112 1113 1142 1147 1149 1232 1272 1292 1296 1302 1310 1330 1332 1333 1348 1350 1354 1362 1416 1418 1421 1423 1430 1434 1435 1437 1444 1451 1457 1460 2143 2772 2795 2874 2921 2922 2923 2926 2930 2935 2984 2987 2989 2991 2996 3002 3002 3004 3015 3021 3033 3037", "structure_Å": "Ti1 0.00 0.00 1.97; C2 -0.06 2.60 4.11; H3 0.40 1.86 4.78; H4 -1.04 2.22 3.79; H5 -0.19 3.53 4.67; C6 0.84 2.84 2.90; H7 0.34 3.61 2.26; C8 2.21 3.37 3.31; H9 2.70 2.67 4.01; H10 2.11 4.35 3.81; H11 2.86 3.49 2.42; O12 1.00 1.66 2.11; C13 2.51 -0.63 4.26; H14 1.58 -0.89 4.79; H15 3.35 -0.77 4.96; H16 2.47 0.44 3.98; C17 2.67 -1.49 3.02; H18 3.60 -1.17 2.49; C19 2.83 -2.97 3.38; H20 2.89 -3.59 2.47; H21 3.75 -3.13 3.95; H22 1.97 -3.31 3.98; O23 1.58 -1.30 2.13; C24 -0.99 -4.11 3.11; H25 -1.16 -4.74 4.00; H26 -1.26 -4.72 2.23; H27 0.08 -3.85 3.05; C28 -1.83 -2.85 3.18; H29 -2.89 -3.10 2.97; C30 -1.74 -2.17 4.54; H31 -2.18 -2.82 5.31; H32 -0.69 -1.98 4.80; H33 -2.28 -1.21 4.54; O34 -1.40 -1.93 2.15; N35 -1.75 0.56 2.08; H36 -1.90 -0.99 2.23; Ti(s) -1.26 -2.13 -0.06; Ti(s) 1.75 -1.39 0.00; Ti(s) -2.04 0.87 0.25; Ti(s) 1.01 1.65 -0.04; N(s) -0.11 -0.22 0.04"}}, "run_times": ["a search for a fragment's poses with the learned potential PET-MAD (156 atoms): 1,812 s on 16 vCPUs (Intel Xeon).", "a search for a step's saddles with the learned potential PET-MAD (156 atoms): 1,926 s on 16 vCPUs (Intel Xeon).", "rev-vdW-DF2 search for a saddle and its ends in our DFT code, with the learned potential PET-MAD choosing the steps (156 atoms): 2,166 s on 16 vCPUs (AMD EPYC).", "rev-vdW-DF2 relaxation of a slab in our DFT code (120 atoms): 53 s on 16 vCPUs (AMD EPYC).", "rev-vdW-DF2 single point on a slab in our DFT code, with a search for lower electronic states, 3 runs (120 to 156 atoms): 85 to 949 s each on 16 vCPUs (AMD EPYC, Intel Xeon).", "r²SCAN+rVV10 single point on a slab in our DFT code, with a search for lower electronic states, 2 runs (120 to 156 atoms): 297 to 399 s each on 16 vCPUs (Intel Xeon).", "optB88-vdW single point on a slab in our DFT code, with a search for lower electronic states, 2 runs (120 to 156 atoms): 57 to 63 s each on 16 vCPUs (AMD EPYC).", "RPBE single point on a slab in our DFT code, with a search for lower electronic states, 2 runs (120 to 156 atoms): 45 to 88 s each on 16 vCPUs (Intel Xeon).", "searches for saddles and their ends with a learned potential, and not DFT (156 atoms): 34 s on one shared H100.", "rev-vdW-DF2 force constants of an adsorbate by finite differences in our DFT code, 6 runs (156 atoms): 787 to 2,305 s each on 16 vCPUs (AMD EPYC, Intel Xeon)."]}